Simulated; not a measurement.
{"formula": "Rb2FeF5", "space_group": "Pnma", "property": "electric field gradients and quadrupole couplings", "method": {"name": "r²SCAN+U (U = 2.5 eV on Fe)", "program": "dft", "known_error": "In our tests on 74 crystals, none a known magnet or with a U, 83 quadrupole couplings lay typically 10% from the measured ones, but small ones can be far off, and in four salts with nearly degenerate d orbitals Fe's Mössbauer splittings were mostly 1.6 to 3 times too large."}, "notes": ["The gradients are for atoms at rest. Vzz is the tensor's principal value of largest size. A coupling is the size of eQVzz/h, for the isotope's tabulated quadrupole moment Q (Stone, IAEA, INDC(NDS)-0833, 2021). A site's number counts its element's sites in the structure's order.", "The gradients are those of the magnetic state, whose order, uneven filling of the orbitals or slight distortion can give a site a gradient or an asymmetry that the structure's symmetry forbids. Where it makes a site's atoms differ, the largest is given. An NQR line leaves out the hyperfine field of that order, which would split it.", "The remaining notes are on the crystal's structure and ground state.", "In our tests on five chlorides and bromides, the gap in r²SCAN with a U was up to 1.5 eV too narrow. We have tested no fluoride, whose gap may be several eV too narrow.", "r²SCAN+U can choose the wrong magnetic order, or give one to a crystal that really has none."], "structure": {"cell": {"a": 7.529, "b": 5.816, "c": 12}, "sites": [["Rb", "4c", 0.0146, 0.25, 0.2231], ["Rb", "4c", 0.3452, 0.25, 0.9156], ["Fe", "4c", 0.336, 0.25, 0.564], ["F", "4a", 0, 0, 0], ["F", "4c", 0.2179, 0.25, 0.4207], ["F", "4c", 0.486, 0.25, 0.691], ["F", "8d", 0.1886, 0.0106, 0.6183]], "relaxed_in": "r²SCAN+U (U = 2.5 eV on Fe)", "starting_structure": "a measured one from the Crystallography Open Database"}, "values": {"sites": {"Rb1": {"Vzz_1e21_V_per_m2": 2.51, "asymmetry": 0.73, "Vzz_axis": "at 25° to its shortest bond (to F)", "isotope": "87Rb", "quadrupole_coupling_size_MHz": 8.09, "highest_NQR_line_MHz": 4.39}, "Rb2": {"Vzz_1e21_V_per_m2": -2.34, "asymmetry": 0.4, "Vzz_axis": "at 46° to its shortest bond (to F)", "isotope": "87Rb", "quadrupole_coupling_size_MHz": 7.56, "highest_NQR_line_MHz": 3.88}, "Fe": {"Vzz_1e21_V_per_m2": -3.46, "asymmetry": 0.57}, "F1": {"Vzz_1e21_V_per_m2": 10.2, "asymmetry": 0.1}, "F2": {"Vzz_1e21_V_per_m2": 6.16, "asymmetry": 0.02}, "F3": {"Vzz_1e21_V_per_m2": 5.82, "asymmetry": 0.02}, "F4": {"Vzz_1e21_V_per_m2": 6.54, "asymmetry": 0.19}}}, "ground_state": {"method": "r²SCAN+U", "program": "dft", "energy_above_hull_meV_per_atom": 0, "magnetic_order": "antiferromagnetic"}, "run_times": {"this_property": ["r²SCAN+U single point with electric field gradients (32 atoms, 105 k-points, spin-polarised): 83 s on 16 vCPUs (AMD EPYC)."]}}